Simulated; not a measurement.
{"film": "NiAl", "face": "NiAl(100)", "precursor": "NiCp(NO)", "co_reactants": ["AlH(CH3)2"], "abbreviations": {"CpH": "cyclopentadiene, C5H6", "Cp": "cyclopentadienyl, C5H5"}, "about": "A calculated cycle of thermal atomic layer deposition (ALD), in growth on one face of the film itself, so it says nothing of nucleation on another material. Its values are calculated, and use a measurement only where they say so. The precursor and the process may never have been tried, and volatility wasn't calculated. * marks an adsorbed species, (g) a gas and (s) a solid. Formulas show which atoms are joined, and no multiple bonds.", "caveat": "In rev-vdW-DF2's tests of this slab with Cl, CO and an adatom, a finer k-mesh than the energies' moved an energy of adsorption by up to 0.02 eV (1.4%), a wider cell (where the site was the same) by 0.007 eV (0.4%), and more held layers by 0.03 eV (1.9%), where the percentages are of those energies' mean size.", "series": ["Thermal ALD on NiAl(100) with AlH(CH3)2, in which the metal's precursor changes", "Thermal ALD on NiAl(100) from NiCp(NO), in which the co-reactant changes", "Thermal ALD from NiCp(NO) and AlH(CH3)2, in which the film or its face changes"], "conditions": "NiCp(NO) at 10 Pa for 2 s, then AlH(CH3)2 at 100 Pa for 10 s, each followed by 5 s in vacuum. Single AlH(CH3)2 units are in equilibrium with larger molecules, which are taken to land as such units with no barrier.", "method": {"slab": "The slab was cut from the crystal at rev-vdW-DF2's lattice (a = 2.881 Å), and is 8.6 Å thick, with its lowest 57% of atoms held and Al outermost. In rev-vdW-DF2 its surface energy is 26% above that of the lowest face that was tried, (110), at chemical potentials midway between those of the film's equilibria with its two neighbouring solids.", "dft": "Plane-wave PAW DFT in our DFT code. Each adsorbed fragment and each step was calculated alone on a slab about 11 to 14 Å wide. Learned potentials proposed poses and paths, and rev-vdW-DF2 gave the structures and the adsorbates' harmonic vibrations. r²SCAN+rVV10, optB88-vdW and RPBE are single points on those. optB88-vdW is close kin to rev-vdW-DF2, so their agreement shows little. RPBE has no dispersion, and can leave a molecule unbound on those structures, which acts as a false barrier to its landing, so its kinetics means little for bulky precursors.", "network": "The steps were listed by rule: the loss of each ligand, the scissions of small fragments, chosen transfers of H and of ligands, and the ways to volatile products. A step outside that list may be faster. A metal complex or silane that any of our cycles doses is taken only in the pose in which it lands, even where a step makes it on the face. Some have a form that is lower by 0.2 to about 2 eV, so such a step can be far too slow. A larger ligand breaks down only by the one or two routes that a rough search with the learned potential PET-MAD found easiest, and takes H in one order. That choice matters: for one Ru precursor, adding other cycles' carbon fragments cut the growth 7 to 600 times, and the precursor's own deposition thousands of times. The co-reactant by itself runs on all this cycle's steps, which depend on the precursor's ligands, so its own deposit, and whether growth counts as self-limited, can differ greatly between cycles on one face.", "rates": "Harmonic transition-state theory, on the adsorbates' own modes less a saddle's lowest, with those under 50 cm⁻¹ raised to that, and ideal gases with their full entropy. There's no tunnelling, and equivalent paths count once. Diffusion and a molecule's landing in its adsorbed state are assumed to have no barrier. An atom joins or leaves a solid, with no barrier, as a bare adatom. On a flat face a lone one usually lies well above the solid, so the last ligand may leave more easily at a real step or island. A metal atom can also do so with one of the face's O, as at a kink, and in a further run with one halogen. Either can give etching, which may or may not be real. Where DFT's layers of a compound film's own elements, or of Al or Zn, gather into islands, atoms also pass straight between those and the solids, which can speed etching as well as growth, though a step's values are a lone adatom's. Other atoms first have to leave theirs.", "simulation": "Our own mean-field rate equations, with 15 sites a nm² and nothing fitted to measurements, ran from the clean face for up to 100 cycles. Residues can go on building up for thousands, so even a growth that isn't marked as still changing may later fall, or stop. By-products never return, one with a metal, Si or B but no C or H leaves no faster than its vapour pressure in that functional allows (where it isn't also a reactant, and the calculated solids and 100 Pa of O2 can make it up; RPBE's is often many powers of ten above the others', and can give false etching), and the face keeps its structure. In a cycle, residues stay on top and block the face, and a solid that their chemical potentials favour is only noted. The precursor was also run by itself, on the steps that all its cycles on this face share, and once more with its metal's carbides, nitrides, oxides and phosphides free to grow and one atomic layer of the film within reach. Any carbon of its own can also become graphite, with no barrier, in a third such run, and in no other. In those three its own O, and its N except on a nitride, are crowded as its other fragments are. No other solid has a surface of its own, so the model can miss the growth of an oxide that ends a real window. The cycles ended sooner only where they repeated exactly, or were very slow to integrate. Any others are marked as still changing if their deposit varied by over 5% plus 0.005 atoms a nm² in the last 30, unless they swing. A swing's mean can depend on the time steps. The metal and each calculated compound of the film's two elements can grow, with no barrier to nucleation or to mixing, though a bare metal atom reaches a compound only through its pure solid, and one atomic layer of the earlier film can react in each cycle, or in the whole of a reactant's run by itself. Many windows rest on that depth. Bare foreign adatoms that are under 1e-20 a site name no solid, unless the face also holds islands of them, or bare carbon chains.", "crowding": "A fragment's binding weakens as in DFT's layers of it, or of one with the same two or more atoms other than H, and steeply beyond the densest, which a small cell can make too sharp for a large ligand. Any other, and NH3, is raised by the layer's spreading pressure times its van der Waals footprint, and if it's volatile by at most its binding. Any attraction in DFT's layers is left out, unless single atoms gather into islands. A gas with a calculated vapour pressure counts as volatile above 1e-4 Pa, a sharp switch that can itself start or stop the growth. Only this cycle's own layers lend their curves, so another cycle on this face may crowd the same fragment differently. A molecule that may lie on top of the layer takes almost no room, so one that evaporates slowly can pile up past a layer. A metal complex's saddle is raised as its reactants are, and any other by the mean of its two sides. There are no hydrogen bonds between unlike species, so NH3 and H2O are hindered too much. In 5678 of our rev-vdW-DF2 calculations of a fragment or a saddle in a layer of another, made after this rule was chosen, the mean rise was 0.52 eV, and 0.80 eV by this rule, whose mean error was 0.50 eV (77% of the rises' mean size). 40% of those layers were of O, CO, Cl or F, and 75% on pure metals. A full layer can jam, since a step's products need their whole size in it, which can give a false lack of growth. Growth can be very sensitive to those sizes: making one residue 7% smaller cut one cycle's a hundredfold, and giving fragments that differ only in H their own sizes, in place of one, moved some onsets by over 200 K, in several functionals alike. The model also assumes that H crowds only H, that bare metal atoms crowd only each other, that a co-reactant's own O, N, halogen, Si, B, Al or Zn species crowd only each other (but for O beside a halide or oxide precursor), and that all the rest crowd each other. In DFT's layers those groups do crowd each other. The assumption stands in for a real layer's defects and for reactions on top of it, so the groups' amounts can add up to more than a real face holds. One further run has a single group. Where a layer was calculated in two cells, and its lone fragment binds more strongly in the wider one than in the narrower, that gain is left out, as is any smaller repulsion."}, "checks_against_measurements": ["This model missed our pass mark against published processes (70% of each outcome right, and temperatures within 50 K, better than guessing their median and 75% in order). So did an earlier version, whose cases guided its changes. It ran at its own doses, on flat faces, and is fitted to no case, but wasn't built blind to any. Growth counted, self-limited or not, at any temperature that the paper tried, unless one foreign solid stayed favoured. The figures are rev-vdW-DF2's. Its new cases are too few for a pass. Of 6 processes that grew the metal, it grew it in 3, but all of those are just old cases with one more dose. In 6 that grew an oxide or a nitride, it grew no metal, but nothing else either. For 7 precursors, its temperatures of decomposition were a mean 219 K from the published ones (42% of the absolute temperature; +162 K with its sign), or 120 K (23%; +40 K) if their carbon can become graphite, against 85 K for guessing their median. Many of the published ones are only upper bounds, and one is disputed. On the old cases, which are no test of the changes, it grew the metal in 19 of the 24 that did (RPBE in 4, and rev-vdW-DF2 in 2 if every adsorbate crowds every other), and wrongly in 3 of the 11 that didn't. It was off by 78 K (16%; +58 K) in 18 lowest reported temperatures of growth, against 47 K for guessing, and by 267 K (50%; +255 K) in 8 of decomposition, or 126 K (24%; +37 K) with graphite, against 86 K. Temperatures outside 50 to 650 °C count as those ends, and without graphite 9 of the 15 precursors didn't decompose below 650 °C. Most of the processes that grew the metal burn the ligands of Ru, Rh or Ir, and none confirms the model's growth from a chloride, or of a silicide or an aluminide.", "The model also missed our pass mark on published processes for Co, Cu, Ni, Pt, W and four nitrides, with no silicide or aluminide among them. They were listed beforehand, but the model was then changed after runs on closely related cycles, and a few weren't calculated. In rev-vdW-DF2 it grew the metal in 13 of 15 that did (7 if every adsorbate crowds every other, and 4 in RPBE), though two of those were only a Cu precursor's own decomposition. The count stayed at 13 until more of nitrogen's steps were added, which made it 14, but that came after these results had been seen, so the gain is no test. It grew the metal in just 2 of 12 more that had been set aside as poorer tests. It grew a conducting nitride in 2 of 10 that did, and only from 450 °C. Of 28 that gave an oxide, another nitride or nothing, it wrongly grew the conductor in 11 (4 with that crowding), and nothing in 14. With O₂ or O₃ as the only co-reactant, all 12 processes of Co, Cu, Ni and W really gave oxides, but it gave the metal in 7. It was off by a mean 122 K (23% of the absolute temperature; +89 K with its sign) in 11 lowest reported temperatures of growth, most of all on the nitrides, against 79 K for guessing their median. In 11 temperatures of decomposition, many only bounds and none on Cu or Ni, it was off by 264 K (51%; +264 K), or 135 K (26%; +84 K) with graphite, against 66 K. Those figures count as 650 °C the 2 that didn't grow below that, and the 7 that didn't decompose (1 with graphite).", "Against the tabulated enthalpies of 26 whole reactions of 12 precursors (halides, carbonyls and RuO₄), for each molecule of precursor, the mean absolute error was 1.57 eV (47% of the mean size) in rev-vdW-DF2, 1.59 (47%) in r²SCAN+rVV10, 1.94 (57%) in optB88-vdW and 1.76 (52%) in RPBE. Every one was too far uphill in every method, so the methods' spread doesn't show this error. VASP repeated three of them in all but RPBE, and was a further 0.05 to 0.36 eV uphill (2% to 13% of the error). In rev-vdW-DF2, 93 differences between them of over 0.3 eV (5.1 on average) were 15% off, and 95% had the right sign. So rev-vdW-DF2 missed our pass mark (0.5 eV and 15%). For 3 that burn two precursors' ligands, the mean absolute error was 5.53 eV (8.9% of the mean size) in rev-vdW-DF2, 4.46 (7.1%) in r²SCAN+rVV10, 5.67 (9.1%) in optB88-vdW and 4.88 (7.8%) in RPBE. So rev-vdW-DF2 missed our pass mark (the same).", "Against 15 barriers of small molecules on Ru, Rh, Ir and NiAl, derived from measurements (three are those of functionals that match molecular beams, one of them RPBE), the mean absolute error was 0.41 eV (46% of the mean size) in rev-vdW-DF2, 0.50 (55%) in r²SCAN+rVV10, 0.35 (39%) in optB88-vdW and 0.16 (18%) in RPBE. On average rev-vdW-DF2 put the 7 from the gas 0.56 eV (77%) too low, the 5 splittings on the surface 0.29 eV (31%) too low and the 3 recombinations 0.28 eV (22%) too high. In rev-vdW-DF2, 29 differences between them of over 0.2 eV (0.87 on average) were 58% off, and 86% had the right sign. So rev-vdW-DF2 missed our pass mark (0.2 eV and 25%, with differences under 50% off and 85% right in sign). RPBE met it. Trends between faces are barely tested. No measured case had a halogen, a precursor or a large ligand, or was on Mo or a silicide.", "Against 9 binding energies of H, O and small molecules on Ru, Rh and Ir, derived from measurements, the mean absolute error was 0.33 eV (29% of the mean size) in rev-vdW-DF2, 0.49 (43%) in r²SCAN+rVV10, 0.33 (29%) in optB88-vdW and 0.29 (25%) in RPBE. In rev-vdW-DF2, all of them were too strong. RPBE's error is mostly that of NH₃ and two alkanes, which it binds too weakly or not at all. In rev-vdW-DF2, 7 differences between them of over 0.2 eV (0.61 on average) were 25% off, and 100% had the right sign. So rev-vdW-DF2 missed our pass mark (0.2 eV and 25%, with differences under 50% off and 85% right in sign). Trends between faces are barely tested. No measured case had a halogen, a precursor or a large ligand, or was on Mo or a compound."], "this_network": {"fragments": 78, "steps": {"with a saddle": 100, "with no saddle on their lowest proposed path": 9, "with an estimated top": 5}, "layers": 21}, "how_steps_are_given": "Each functional's list is the reaction energy and the barrier (electronic, in eV), and log10 of the rate constant per second at 200, 300 and 400 °C. All are for the bare face, and count from reactants that lie apart, so crowding changes them. A rate is the constant times each reactant's coverage, and a landing's is for one site at its dose's pressure. The bonds and the prefactor are rev-vdW-DF2's, and the prefactor goes with the electronic barrier at 300 °C. The lists of fastest steps rank only scissions, chosen transfers and desorption, and not additions or most other reverse steps, which may be faster.", "cycle": {"simulation": "rev-vdW-DF2's at 400 °C", "outcome": "the cycles deposit an excess of the co-reactant's metal, with solid C favoured; the co-reactant by itself, from the clean face, goes on depositing its own metal", "route": "A closed route for one unit of film, which doesn't run at any useful rate. It's pieced together from the commonest steps in any of that simulation's cycles, with a preference for taking up a co-reactant and for ordinary by-products.", "net": {"reaction": "NiCp(NO)(g) + 5/2 [AlH(CH3)2]2(g) → NiAl(s) + AlCp(g) + 3 Al(CH3)3(g) + HCHO(g) + 3 H2(g) + 1/2 N2(g)", "electronic energy, and free energy at 200, 300 and 400 °C with each gas at 1 bar, in eV": {"rev-vdW-DF2": [0.34, -3.31, -3.99, -4.67], "r²SCAN+rVV10": [0.73, -2.92, -3.6, -4.28], "optB88-vdW": [0.52, -3.13, -3.81, -4.49], "RPBE": [0.17, -3.48, -4.16, -4.84]}, "agreement": "The functionals agree on the sign at 300 °C, where they differ by up to 0.56 eV, or 14% of its mean size.", "by_other_methods": {"about": "Enthalpy at 298 K, partly from measurement. The gases and the solid's free atoms are in each method, in Gaussians, with rev-vdW-DF2's vibrations. The atoms condense by their elements' measured enthalpies of sublimation (CRC Handbook, 2000), and a compound forms from its elements in rev-vdW-DF2. It has no spin–orbit coupling, whose lowering of a heavy atom would put deposition further downhill. No rate or simulation uses it. Against the tabulated enthalpies of 12 reductions of gaseous halides and oxides by H₂, the mean absolute error was 0.46 eV (20% of the mean size) in ωB97M-V, 0.55 (23%) in ωB97M(2) and 0.35 (15%) in CCSD(T). So ωB97M-V missed our pass mark (0.5 eV and 15%). On the 26 reactions by which the slabs' methods were checked, the mean absolute error was 0.72 eV (21% of the mean size) in ωB97M-V, 0.85 (25%) in ωB97M(2) and 0.32 (9.4%) in CCSD(T). On the 3 that burn ligands, the mean absolute error was 1.68 eV (2.7% of the mean size) in ωB97M-V, 1.68 (2.7%) in ωB97M(2) and 0.32 (2.1%) in CCSD(T) (on the 1 that gave a value). No scored case had Rh or Ir. The double hybrid ωB97M(2) can break down on Ni and Co complexes: it gives 4.0 eV for Ni(CO)4 → Ni + 4 CO, over twice CCSD(T)'s 1.9. No scored case had Co.", "enthalpy_at_25_°C_eV": {"CCSD(T)": -0.07, "ωB97M-V": -1.53, "ωB97M(2)": 0.32}}}, "doses": [{"dose": "NiCp(NO)", "sum": "NiCp(NO)(g) + 2 Al* → NiAl(s) + AlCp(g) + 1/2 N2(g) + O*", "steps": [{"step": "NiCp(NO)(g) → NiCp(NO)*", "rev-vdW-DF2": [-3.82, 0.0, 3.8, 3.8, 3.7], "r²SCAN+rVV10": [-4.2, 0.0, 3.8, 3.8, 3.7], "optB88-vdW": [-4.04, 0.0, 3.8, 3.8, 3.7], "RPBE": [-2.11, 0.0, 3.8, 3.8, 3.7]}, {"step": "NiCp(NO)* → NiCpN* + O*, with no saddle by assumption", "note": "Many starts of NiCp(NO)* fell apart as they relaxed on the learned potential PET-MAD, so the simulation lets it split and rejoin with no saddle, beside any path that has one. DFT didn't test that.", "reaction_energy_eV": {"rev-vdW-DF2": -3.09, "r²SCAN+rVV10": -3.08, "optB88-vdW": -3.25, "RPBE": -2.96}}, {"step": "NiCpN* → Ni(Cp)* + N*", "rev-vdW-DF2": [-1.24, 0.45, 8.2, 9.0, 9.6], "r²SCAN+rVV10": [-1.53, 0.48, 7.8, 8.7, 9.3], "optB88-vdW": [-1.13, 0.46, 8.0, 8.9, 9.5], "RPBE": [-1.53, 0.44, 8.3, 9.1, 9.6], "bonds_at_the_saddle": "Ni–N 2.13 Å", "log10_prefactor": 13.0}, {"step": "Ni(Cp)* → Ni* + (Cp)*", "rev-vdW-DF2": [-0.01, 1.02, 2.1, 3.9, 5.2], "r²SCAN+rVV10": [0.29, 1.28, -0.7, 1.6, 3.2], "optB88-vdW": [-0.15, 0.91, 3.3, 4.9, 6.0], "RPBE": [0.19, 1.13, 1.0, 3.0, 4.4], "bonds_at_the_saddle": "Ni–C 2.11 Å", "log10_prefactor": 12.9}, {"step": "Al* + (Cp)* → Al(Cp)*", "rev-vdW-DF2": [0.95, 1.54, -3.4, -0.5, 1.5], "r²SCAN+rVV10": [1.11, 1.71, -5.2, -2.1, 0.2], "optB88-vdW": [0.94, 1.53, -3.3, -0.5, 1.5], "RPBE": [1.07, 1.58, -3.8, -0.9, 1.2], "bonds_at_the_saddle": "Al–C 2.66 Å", "log10_prefactor": 13.0}, {"step": "Al(Cp)* → AlCp(g)", "rev-vdW-DF2": [2.57, 2.57, -9.3, -4.5, -1.2], "r²SCAN+rVV10": [2.79, 2.79, -11.6, -6.4, -2.8], "optB88-vdW": [2.61, 2.61, -9.7, -4.8, -1.4], "RPBE": [1.37, 1.37, 3.5, 6.0, 7.8], "log10_prefactor": 18.1}, {"step": "2 N* → N2*", "times": "1/2", "rev-vdW-DF2": [2.02, 2.9, -18.1, -12.7, -8.9], "r²SCAN+rVV10": [2.23, 3.19, -21.2, -15.2, -11.1], "optB88-vdW": [2.07, 2.89, -18.0, -12.6, -8.8], "RPBE": [1.93, 2.78, -16.9, -11.7, -8.0], "bonds_at_the_saddle": "N–N 2.09 Å", "log10_prefactor": 12.8}, {"step": "N2* → N2(g)", "times": "1/2", "rev-vdW-DF2": [1.0, 1.0, 6.3, 8.1, 9.3], "r²SCAN+rVV10": [1.09, 1.09, 5.3, 7.3, 8.6], "optB88-vdW": [1.08, 1.08, 5.5, 7.4, 8.7], "RPBE": [0.14, 0.14, 13.0, 13.1, 13.1], "log10_prefactor": 16.9}, {"step": "Ni* → Ni(s)", "reaction_energy_eV": {"rev-vdW-DF2": 0.21, "r²SCAN+rVV10": -0.05, "optB88-vdW": 0.28, "RPBE": 0.38}}, {"step": "Ni(s) + Al* → NiAl(s)", "reaction_energy_eV": {"rev-vdW-DF2": -0.79, "r²SCAN+rVV10": -0.84, "optB88-vdW": -0.71, "RPBE": -0.78}}]}, {"dose": "AlH(CH3)2", "sum": "5/2 [AlH(CH3)2]2(g) + O* → 3 Al(CH3)3(g) + 2 Al* + HCHO(g) + 3 H2(g)", "steps": [{"step": "[AlH(CH3)2]2(g) → 2 AlH(CH3)2*", "times": "5/2", "rev-vdW-DF2": [-2.8, 0.0, 4.8, 4.4, 2.9], "r²SCAN+rVV10": [-3.14, 0.0, 4.9, 4.8, 4.2], "optB88-vdW": [-2.72, 0.0, 4.8, 4.5, 3.1], "RPBE": [-1.59, 0.0, 4.7, 3.1, 1.5]}, {"step": "AlH(CH3)2* → Al(CH3)2* + H*", "times": "3", "rev-vdW-DF2": [-0.11, 0.43, 9.4, 10.1, 10.6], "r²SCAN+rVV10": [-0.07, 0.52, 8.3, 9.2, 9.9], "optB88-vdW": [-0.13, 0.42, 9.4, 10.1, 10.6], "RPBE": [-0.17, 0.42, 9.4, 10.1, 10.6], "bonds_at_the_saddle": "Al–H 3.35 Å", "log10_prefactor": 13.8}, {"step": "AlH(CH3)2* → AlH(CH3)* + CH3*", "times": "2", "rev-vdW-DF2": [-0.66, 0.0, 12.6, 12.6, 12.6], "r²SCAN+rVV10": [-0.63, 0.02, 12.4, 12.4, 12.4], "optB88-vdW": [-0.71, 0.0, 12.7, 12.7, 12.7], "RPBE": [-0.81, 0.0, 12.7, 12.7, 12.6], "bonds_at_the_saddle": "Al–C 2.36 Å", "log10_prefactor": 12.6}, {"step": "AlH(CH3)* → AlH* + CH3*", "times": "2", "rev-vdW-DF2": [-0.22, 0.72, 4.8, 6.0, 6.9], "r²SCAN+rVV10": [-0.16, 0.81, 3.7, 5.2, 6.2], "optB88-vdW": [-0.27, 0.71, 4.9, 6.1, 7.0], "RPBE": [-0.18, 0.88, 3.0, 4.6, 5.7], "bonds_at_the_saddle": "Al–C 3.27 Å", "log10_prefactor": 12.3}, {"step": "Al(CH3)2* + CH3* → Al(CH3)3*, with no saddle by assumption", "times": "3", "note": "Many starts of Al(CH3)3* fell apart as they relaxed on the learned potential PET-MAD, so the simulation lets it split and rejoin with no saddle, beside any path that has one. DFT didn't test that.", "reaction_energy_eV": {"rev-vdW-DF2": 0.74, "r²SCAN+rVV10": 0.69, "optB88-vdW": 0.77, "RPBE": 0.96}}, {"step": "Al(CH3)3* → Al(CH3)3(g)", "times": "3", "rev-vdW-DF2": [1.49, 1.49, 3.5, 6.1, 7.9], "r²SCAN+rVV10": [1.74, 1.74, 0.9, 3.9, 6.0], "optB88-vdW": [1.47, 1.47, 3.7, 6.2, 8.0], "RPBE": [0.5, 0.5, 13.0, 13.1, 13.1], "log10_prefactor": 19.2}, {"step": "AlH* → Al* + H*", "times": "2", "rev-vdW-DF2": [-0.28, 0.42, 8.7, 9.4, 10.0], "r²SCAN+rVV10": [-0.34, 0.47, 8.2, 9.1, 9.7], "optB88-vdW": [-0.27, 0.46, 8.3, 9.1, 9.7], "RPBE": [-0.15, 0.58, 7.0, 8.1, 8.8], "bonds_at_the_saddle": "Al–H 2.79 Å", "log10_prefactor": 13.2}, {"step": "CH3* → CH2* + H*", "rev-vdW-DF2": [-0.2, 1.3, -0.3, 1.8, 3.4], "r²SCAN+rVV10": [-0.18, 1.35, -0.9, 1.4, 2.9], "optB88-vdW": [-0.26, 1.34, -0.7, 1.5, 3.0], "RPBE": [-0.08, 1.41, -1.5, 0.8, 2.5], "bonds_at_the_saddle": "C–H 1.59 Å", "log10_prefactor": 13.2}, {"step": "CH2* → CH* + H*", "rev-vdW-DF2": [0.05, 1.64, -2.3, 0.5, 2.5], "r²SCAN+rVV10": [0.01, 1.76, -3.5, -0.5, 1.6], "optB88-vdW": [0.02, 1.67, -2.6, 0.3, 2.3], "RPBE": [0.07, 1.71, -3.0, -0.1, 2.0], "bonds_at_the_saddle": "C–H 1.61 Å", "log10_prefactor": 15.0}, {"step": "CH* + O* → HCO*", "rev-vdW-DF2": [1.02, 1.46, -2.7, 0.0, 1.9], "r²SCAN+rVV10": [1.06, 1.52, -3.4, -0.6, 1.4], "optB88-vdW": [1.11, 1.48, -3.0, -0.2, 1.7], "RPBE": [1.12, 1.56, -3.8, -0.9, 1.1], "bonds_at_the_saddle": "C–O 2.17 Å", "log10_prefactor": 12.8}, {"step": "HCO* + H* → HCHO*", "rev-vdW-DF2": [0.29, 1.07, 1.9, 3.9, 5.3], "r²SCAN+rVV10": [0.28, 1.1, 1.5, 3.6, 5.0], "optB88-vdW": [0.35, 1.15, 1.0, 3.1, 4.6], "RPBE": [0.22, 0.98, 2.8, 4.6, 5.9], "bonds_at_the_saddle": "C–H 1.79 Å", "log10_prefactor": 13.2}, {"step": "HCHO* → HCHO(g)", "rev-vdW-DF2": [2.72, 2.72, -10.8, -5.9, -2.5], "r²SCAN+rVV10": [2.97, 2.97, -13.4, -8.0, -4.3], "optB88-vdW": [2.82, 2.82, -11.8, -6.7, -3.2], "RPBE": [2.04, 2.04, -3.5, 0.1, 2.6], "log10_prefactor": 18.1}, {"step": "2 H* → H2*", "times": "3", "rev-vdW-DF2": [1.0, 1.2, 0.7, 2.9, 4.5], "r²SCAN+rVV10": [1.13, 1.35, -0.9, 1.6, 3.4], "optB88-vdW": [1.07, 1.28, -0.2, 2.2, 3.9], "RPBE": [0.84, 1.16, 1.1, 3.3, 4.8], "bonds_at_the_saddle": "H–H 0.83 Å", "log10_prefactor": 13.5}, {"step": "H2* → H2(g)", "times": "3", "rev-vdW-DF2": [0.04, 0.04, 11.3, 11.2, 11.1], "r²SCAN+rVV10": [0.03, 0.03, 11.4, 11.3, 11.2], "optB88-vdW": [0.05, 0.05, 11.2, 11.1, 11.0], "RPBE": [0.0, 0.0, 11.7, 11.5, 11.4], "log10_prefactor": 11.5}]}]}, "competing_reactions": {"fastest_steps_of_each_reactant_and_ligand": {"NiCp(NO)*": [{"step": "NiCp(NO)* → NiCpN* + O*, with no saddle by assumption", "values": "as above"}, {"step": "NiCp(NO)* → Ni(Cp)* + NO*", "note": "Its lowest proposed path had no saddle. Any further barrier is the height of a pose on that path over the lowest one.", "rev-vdW-DF2": [-1.61, 0.01, 13.0, 12.9, 12.9], "r²SCAN+rVV10": [-1.72, 0.17, 11.3, 11.5, 11.7], "optB88-vdW": [-1.6, 0.0, 13.0, 13.1, 13.1], "RPBE": [-1.86, 0.08, 12.3, 12.3, 12.4], "log10_prefactor": 13.0}, {"step": "NiCp(NO)* → Ni(NO)* + (Cp)*", "note": "Its lowest proposed path only rose, with no saddle, so the barrier is a lower bound for that path.", "rev-vdW-DF2": [-0.33, 0.28, 9.8, 10.3, 10.7], "r²SCAN+rVV10": [-0.15, 0.43, 8.2, 9.0, 9.6], "optB88-vdW": [-0.25, 0.21, 10.6, 11.0, 11.2], "RPBE": [-0.78, 0.21, 10.6, 11.0, 11.3], "log10_prefactor": 12.8}, {"step": "NiCp(NO)* → NiCp(NO)(g)", "rev-vdW-DF2": [3.82, 3.82, -23.0, -15.8, -10.8], "r²SCAN+rVV10": [4.2, 4.2, -27.0, -19.1, -13.6], "optB88-vdW": [4.04, 4.04, -25.3, -17.7, -12.4], "RPBE": [2.11, 2.11, -4.7, -0.7, 2.0], "log10_prefactor": 17.8}], "AlH(CH3)2*": [{"step": "AlH(CH3)2* → AlH(CH3)* + CH3*", "values": "as above"}, {"step": "AlH(CH3)2* → Al(CH3)2* + H*", "values": "as above"}, {"step": "AlH(CH3)2* → AlH(CH3)2(g)", "rev-vdW-DF2": [2.17, 2.17, -4.7, -0.8, 1.9], "r²SCAN+rVV10": [2.44, 2.44, -7.5, -3.2, -0.1], "optB88-vdW": [2.15, 2.15, -4.4, -0.6, 2.1], "RPBE": [1.47, 1.47, 2.8, 5.3, 7.1], "log10_prefactor": 18.3}], "(Cp)*": [{"step": "(Cp)* → cyclo[CCHCHCHCH]* + H*", "rev-vdW-DF2": [0.23, 1.55, -2.0, 0.6, 2.5], "r²SCAN+rVV10": [0.15, 1.56, -2.1, 0.6, 2.5], "optB88-vdW": [0.21, 1.63, -2.8, 0.0, 1.9], "RPBE": [0.24, 1.66, -3.2, -0.3, 1.7], "bonds_at_the_saddle": "C–H 1.52 Å", "log10_prefactor": 14.3}, {"step": "(Cp)* → CHCHCHCHCH*", "rev-vdW-DF2": [0.13, 1.61, -3.2, -0.3, 1.8], "r²SCAN+rVV10": [0.11, 1.66, -3.7, -0.7, 1.4], "optB88-vdW": [0.05, 1.55, -2.5, 0.3, 2.3], "RPBE": [0.16, 1.61, -3.2, -0.3, 1.8], "bonds_at_the_saddle": "C–C 2.47 Å", "log10_prefactor": 13.9}], "NO*": [{"step": "NO* → N* + O*", "rev-vdW-DF2": [-2.72, 0.03, 12.8, 12.8, 12.9], "r²SCAN+rVV10": [-2.88, 0.05, 12.6, 12.7, 12.7], "optB88-vdW": [-2.79, 0.01, 13.0, 13.1, 13.1], "RPBE": [-2.63, 0.04, 12.8, 12.8, 12.9], "bonds_at_the_saddle": "N–O 1.77 Å", "log10_prefactor": 13.1}, {"step": "NO* → NO(g)", "rev-vdW-DF2": [3.98, 3.98, -24.9, -17.6, -12.5], "r²SCAN+rVV10": [4.09, 4.09, -26.0, -18.5, -13.3], "optB88-vdW": [4.13, 4.13, -26.5, -18.9, -13.6], "RPBE": [3.18, 3.18, -16.4, -10.5, -6.5], "log10_prefactor": 17.4}], "CH3*": [{"step": "CH3* → CH2* + H*", "values": "as above"}, {"step": "CH3* → CH3(g)", "rev-vdW-DF2": [2.71, 2.71, -12.1, -7.3, -4.0], "r²SCAN+rVV10": [2.61, 2.61, -11.1, -6.5, -3.3], "optB88-vdW": [2.72, 2.72, -12.2, -7.4, -4.1], "RPBE": [2.31, 2.31, -7.9, -3.9, -1.0], "log10_prefactor": 16.5}]}, "the_precursor_alone": {"about": "One dose and purge of the precursor on the clean face at 400 °C, in rev-vdW-DF2's simulation.", "gases_given_off_less_taken_up_per_nm2": {"NiCp(NO)(g)": -5.8, "AlCp(g)": 5.2, "CpH(g)": 0.16, "H2(g)": 0.021, "N2(g)": 0.0064, "C2H2(g)": 0.0054}, "left_on_each_nm2": {"Ni*": 9.9, "O*": 5.8, "N*": 5.8, "Al(Cp)*": 0.27, "CHCHCHCCH*": 0.16}, "one_of_its_routes": "5/2 NiAl(s) + NiCp(NO)(g) → 1/2 Ni5Al3(s) + AlCp(g) + Ni* + N* + O*", "steps": [{"step": "NiCp(NO)(g) → NiCp(NO)*", "values": "as above"}, {"step": "NiCp(NO)* → NiCpN* + O*, with no saddle by assumption", "values": "as above"}, {"step": "NiCpN* → Ni(Cp)* + N*", "values": "as above"}, {"step": "Ni(Cp)* → Ni* + (Cp)*", "values": "as above"}, {"step": "5/2 NiAl(s) → 1/2 Ni5Al3(s) + Al*", "reaction_energy_eV": {"rev-vdW-DF2": 0.49, "r²SCAN+rVV10": 0.64, "optB88-vdW": 0.39, "RPBE": 0.51}}, {"step": "Al* + (Cp)* → Al(Cp)*", "values": "as above"}, {"step": "Al(Cp)* → AlCp(g)", "values": "as above"}]}, "by_thermodynamics": {"about": "Each reactant's most favourable overall reaction by itself or with the film, whatever its rate, among the calculated solids and this network's gases, by rev-vdW-DF2's free energy at 300 °C.", "NiCp(NO)": {"reaction": "17/3 NiAl(s) + NiCp(NO)(g) → 4/3 Ni5Al3(s) + 1/3 Al2O3(s) + AlN(s) + 15/4 C(s) + 5/4 CH4(g)", "electronic energy, and free energy at 200, 300 and 400 °C with each gas at 1 bar, in eV": {"rev-vdW-DF2": [-9.3, -8.93, -8.85, -8.76], "r²SCAN+rVV10": [-9.83, -9.46, -9.38, -9.3], "optB88-vdW": [-9.89, -9.52, -9.44, -9.35], "RPBE": [-7.26, -6.89, -6.81, -6.72]}, "agreement": "The functionals agree on the sign at 300 °C, where they differ by up to 2.63 eV, or 31% of its mean size."}, "AlH(CH3)2": {"reaction": "2 NiAl(s) + AlH(CH3)2(g) → Ni2Al3(s) + 1/4 C(s) + 7/4 CH4(g)", "electronic energy, and free energy at 200, 300 and 400 °C with each gas at 1 bar, in eV": {"rev-vdW-DF2": [-2.04, -1.97, -1.98, -1.99], "r²SCAN+rVV10": [-2.14, -2.07, -2.08, -2.09], "optB88-vdW": [-1.98, -1.91, -1.92, -1.93], "RPBE": [-1.93, -1.87, -1.88, -1.88]}, "agreement": "The functionals agree on the sign at 300 °C, where they differ by up to 0.20 eV, or 10% of its mean size."}}, "decomposition_in_the_gas": {"method": "Single points in Gaussian bases in our DFT code, on PBE0-D3(BJ) structures, for the single steps that a search with the learned potential OrbMol-v2 found likeliest. Saddles have transition-state theory's rates, and bonds that break without one a ceiling, from rejoining at every collision. The rates are for 10 Pa of the vapour in 100 Pa of N2, and are forward ones alone, so less is lost where the products rejoin. Surfaces, chains and routes of several steps aren't counted, and can be far faster. Against 5 measured rates of silanes' and aluminium alkyls' eliminations at high pressure, the rates were off by a mean factor of 18.1 in ωB97M-V, 19.8 in PBE0-D3(BJ) and 86.0 in r²SCAN-D4. As free-energy barriers, in ωB97M-V, 8 differences between them of over 0.2 eV (0.68 on average) were 29% off, and 100% had the right sign. So ωB97M-V missed our pass mark (tenfold, with differences under 50% off and 85% right in sign). No transition metal's rate was checked, nor the slowing at low pressure. These rates aren't in the simulation.", "NiCp(NO)": {"fastest_at_400_°C": "NiCp(NO) → NiCp + NO", "doubts": ["Some of these results are doubtful; see the notes after them."], "log10 of a ceiling on the calculated channels' forward rate per second at 200, 300 and 400 °C": {"ωB97M-V": [-5.5, -1.3, 1.3], "PBE0-D3(BJ)": [-10.2, -5.0, -1.4], "r²SCAN-D4": [-22.2, -14.8, -9.7], "ωB97M(2)": [-17.9, -11.3, -6.7], "CCSD(T)": [-17.3, -10.8, -6.3]}, "notes_on_the_results": {"doubts": ["ωB97M-V's energy of NiCp(NO) → NiCp + NO is 108 kJ/mol below CCSD(T)'s 351 (both electronic), so the main value is unsure."]}}, "AlH(CH3)2": {"fastest_at_400_°C": "AlH(CH3)2 → AlH(CH3) + CH3", "log10 of a ceiling on the calculated channels' forward rate per second at 200, 300 and 400 °C": {"ωB97M-V": [-20.9, -14.0, -9.5], "PBE0-D3(BJ)": [-19.9, -12.5, -7.8], "r²SCAN-D4": [-18.8, -11.5, -6.9], "ωB97M(2)": [-21.1, -13.9, -9.3], "CCSD(T)": [-20.2, -13.2, -8.7]}, "notes_on_the_results": {"doubts": ["The splitting of Al2H2(CH3)4 or Al3H3(CH3)6 isn't counted as decomposition. In ωB97M-V, under 0.1% of the formula units in 10 Pa are single AlH(CH3)2 at 100 °C, and 99.9% at 400 °C. The total lacks their reactions with each other, and the oligomers' own channels."]}}}}, "simulated_growth": {"about": "Simulated every 25 °C. Growth is the metal's atoms a nm² in the last cycle, and counts from 0.15. It's unlimited, as in chemical vapour deposition, if it's over 30 or if a dose of the precursor by itself still deposits over a quarter as much after 200 to 1,900 s of it, on the shared steps, which lack any traps or routes that this cycle's add. That deposit may then still be changing, by tenfold or more. What one reactant deposits otherwise is named at about that share, and etching is a net loss of the metal. Such rates assume an endless supply of gas. Self-limited growth needn't be saturated, since the cycle may clear the residues that stop a reactant by itself. A window is where growth is self-limited, the metal's share of the deposit is within 9 at.% of the film's, the precursor doesn't go on depositing with its residues, and no foreign solid is named. One is named only if it's favoured at the end of every dose (in unlimited growth, of the precursor's), among the elements and the incomplete set of compounds, nearly all binary, that were calculated. The face also has to hold over one atom a nm² of each of its foreign elements, even if only in whole ligands, so a solid may be favoured within a window too. Of several, the one that gains most for each of its atoms is named, though another may be more stable. All four functionals put every checked deposition from a halide, a carbonyl or RuO4 too far uphill, by about half of its enthalpy's mean size, so a lack of growth, or etching, may be false even where they agree.", "doubt": "Any metal from the precursor by itself grows at this compound face's rates, though it would soon cover the face, so such growth may be false. As the precursor lands, a ligand already lets go of much of its hold on the metal, so its binding includes that, and its first barriers aren't those of the whole molecule. Whether a search finds such a form is partly chance, and can make similar precursors' binding differ by over 2 eV. The precursor's carbon has no sink in the model's main runs, so any that stays shuts the face, and limits the growth by assumption. A lack of deposition by the precursor alone, or a window's upper end, is therefore no sign that it's stable. In the other limit, if its carbon can also become graphite with no barrier, which may be too easy, the precursor alone still stops up to 650 °C in rev-vdW-DF2. Other residues, or fragments that don't reach bare C, can still shut the face, so that is no sign of stability either. Near or below the simulated amounts of O*, DFT's layers rebuild the face or react, so their saturation is unsure, and a real face may go on reacting.", "rev-vdW-DF2": {"outcomes": {"50 to 100 °C": "no growth of NiAl, with solid AlN favoured; the co-reactant by itself, from the clean face, goes on depositing its own metal", "125 to 225 °C": "no growth of NiAl, with solid C favoured; the co-reactant by itself, from the clean face, goes on depositing its own metal", "250 to 350 °C": "the cycles deposit an excess of the co-reactant's metal, with solid C favoured; the co-reactant by itself, from the clean face, goes on depositing its own metal", "375 °C": "the cycles deposit an excess of the co-reactant's metal, with solid AlN favoured; the co-reactant by itself, from the clean face, goes on depositing its own metal", "400 to 450 °C": "the cycles deposit an excess of the co-reactant's metal, with solid C favoured; the co-reactant by itself, from the clean face, goes on depositing its own metal", "475 to 525 °C": "the cycles deposit an excess of the co-reactant's metal, off the film's composition, with solid C favoured; the co-reactant by itself, from the clean face, goes on depositing its own metal", "550 to 625 °C": "the cycles deposit an excess of the co-reactant's metal, off the film's composition, with solid C favoured; a dose converts or removes nearly all of the main solid within reach, so the amounts may depend on that assumed depth; the co-reactant by itself, from the clean face, goes on depositing its own metal", "650 °C": "unlimited growth, off the film's composition, with solid C favoured; the co-reactant by itself, from the clean face, goes on depositing its own metal"}, "°C": [100, 150, 200, 250, 300, 350, 400], "Ni in a cycle": [0, 0, 0, 0, 0, 0, 0.026], "Al in a cycle": [0, 0.0067, 0.17, 3.2, 46, 330, 15000], "Ni from the precursor alone, with no sink for its carbon": [-0.0072, 0, 0, 0, 0, 0, -0.006], "Ni from the precursor alone, if its residues can form solids, and its carbon graphite, with no barrier": [-0.0072, 0, 0, 0, 0, 0, 0], "atoms from AlH(CH3)2 alone, in one dose after a long exposure of the clean face": [680, 8000, 54000, 220000, 560000, 840000, 1000000], "still_changing_in_the_last_cycle": "50, 200 and 375 °C", "C left in broken ligands by its first dose": [0, 0.05, 0.49, 0.65, 0.79, 0.86, 0.96], "at_225_°C_where_the_cycles_give_no_growth": {"left_on_each_nm2": {"Al*": 12, "Al(CH3)*": 7.3, "O*": 6.1, "N*": 6.1}, "most_limiting_step": "The face is still slowly filling with C, N and O, of which the doses remove less than they bring."}}, "r²SCAN+rVV10": {"outcomes": {"50 °C": "no growth of NiAl, with solid AlN favoured", "75 to 150 °C": "no growth of NiAl, with solid AlN favoured; the co-reactant by itself, from the clean face, goes on depositing its own metal", "175 °C": "no growth of NiAl, with solid C favoured; the co-reactant by itself, from the clean face, goes on depositing its own metal", "200 to 275 °C": "the cycles deposit an excess of the co-reactant's metal, with solid C favoured; the co-reactant by itself, from the clean face, goes on depositing its own metal", "300 to 350 °C": "the cycles deposit an excess of the co-reactant's metal, with solid AlN favoured; the co-reactant by itself, from the clean face, goes on depositing its own metal", "375 to 425 °C": "the cycles deposit an excess of the co-reactant's metal, with solid Al2O3 favoured; the co-reactant by itself, from the clean face, goes on depositing its own metal", "450 to 500 °C": "the cycles deposit an excess of the co-reactant's metal, off the film's composition, with solid Al2O3 favoured; the co-reactant by itself, from the clean face, goes on depositing its own metal", "525 to 575 °C": "the cycles deposit an excess of the co-reactant's metal, off the film's composition, with solid C favoured; the co-reactant by itself, from the clean face, goes on depositing its own metal", "600 to 625 °C": "the cycles deposit an excess of the co-reactant's metal, off the film's composition, with solid AlN favoured; the co-reactant by itself, from the clean face, goes on depositing its own metal", "650 °C": "the cycles deposit an excess of the co-reactant's metal, off the film's composition, with solid AlN favoured; a dose converts or removes nearly all of the main solid within reach, so the amounts may depend on that assumed depth; the co-reactant by itself, from the clean face, goes on depositing its own metal"}, "°C": [100, 150, 200, 250, 300, 350, 400], "Ni in a cycle": [0, 0, 0, 0, 0, 0, 0], "Al in a cycle": [0, 0.019, 1.0, 24, 330, 2800, 16000], "Ni from the precursor alone, with no sink for its carbon": [0, 0.014, 0, 0, 0, 0, 0], "Ni from the precursor alone, if its residues can form solids, and its carbon graphite, with no barrier": [0, 0.014, 0, 0, 0, 0, 0], "atoms from AlH(CH3)2 alone, in one dose after a long exposure of the clean face": [3.1, 140, 2600, 29000, 140000, 470000, 1000000], "still_changing_in_the_last_cycle": "75, 125 and 425 to 525 °C", "C left in broken ligands by its first dose": [0, 0.011, 0.41, 1.2, 1.4, 1.6, 1.7], "at_175_°C_where_the_cycles_give_no_growth": {"left_on_each_nm2": {"Al*": 9.7, "Al(CH3)*": 7.6, "O*": 6.0, "N*": 6.0}, "most_limiting_step": "The face is still slowly filling with N and O, of which the doses remove less than they bring."}}, "optB88-vdW": {"outcomes": {"50 to 125 °C": "no growth of NiAl, with solid AlN favoured; the co-reactant by itself, from the clean face, goes on depositing its own metal", "150 to 175 °C": "no growth of NiAl, with solid C favoured; the co-reactant by itself, from the clean face, goes on depositing its own metal", "200 to 225 °C": "no growth of NiAl, with solid AlN favoured; the co-reactant by itself, from the clean face, goes on depositing its own metal", "250 °C": "no growth of NiAl, with solid C favoured; the co-reactant by itself, from the clean face, goes on depositing its own metal", "275 to 450 °C": "the cycles deposit an excess of the co-reactant's metal, with solid C favoured; the co-reactant by itself, from the clean face, goes on depositing its own metal", "475 to 525 °C": "the cycles deposit an excess of the co-reactant's metal, off the film's composition, with solid C favoured; the co-reactant by itself, from the clean face, goes on depositing its own metal", "550 to 650 °C": "the cycles deposit an excess of the co-reactant's metal, off the film's composition, with solid C favoured; a dose converts or removes nearly all of the main solid within reach, so the amounts may depend on that assumed depth; the co-reactant by itself, from the clean face, goes on depositing its own metal"}, "°C": [100, 150, 200, 250, 300, 350, 400], "Ni in a cycle": [0, 0, 0, 0, 0, 0, 0.013], "Al in a cycle": [0, 0, 0.027, 0.98, 17, 150, 930], "Ni from the precursor alone, with no sink for its carbon": [-0.0096, 0, 0, 0, 0, 0, -0.0089], "Ni from the precursor alone, if its residues can form solids, and its carbon graphite, with no barrier": [-0.0096, 0, 0, 0, 0, 0, -0.0083], "atoms from AlH(CH3)2 alone, in one dose after a long exposure of the clean face": [100, 1300, 9800, 48000, 140000, 260000, 350000], "C left in broken ligands by its first dose": [0, 0.014, 0.048, 0.09, 0.19, 0.26, 0.36], "at_250_°C_where_the_cycles_give_no_growth": {"left_on_each_nm2": {"Al*": 11, "Al(CH3)*": 7.0, "O*": 6.1, "N*": 6.1}, "most_limiting_step": "The face is still slowly filling with C and O, of which the doses remove less than they bring."}}, "RPBE": {"outcomes": {"50 °C": "no growth of NiAl, with solid AlN favoured; the co-reactant by itself, from the clean face, goes on depositing its own metal", "75 to 100 °C": "no growth of NiAl, with solid AlN favoured", "125 to 200 °C": "no growth of NiAl, with solid AlN favoured; the co-reactant by itself, from the clean face, goes on depositing its own metal", "225 to 250 °C": "the cycles deposit an excess of the co-reactant's metal, with solid AlN favoured; the co-reactant by itself, from the clean face, goes on depositing its own metal", "275 to 425 °C": "the cycles deposit an excess of the co-reactant's metal, with solid C favoured; the co-reactant by itself, from the clean face, goes on depositing its own metal", "450 to 500 °C": "the cycles deposit an excess of the co-reactant's metal, off the film's composition, with solid C favoured; the co-reactant by itself, from the clean face, goes on depositing its own metal", "525 to 650 °C": "the cycles deposit an excess of the co-reactant's metal, off the film's composition, with solid C favoured; a dose converts or removes nearly all of the main solid within reach, so the amounts may depend on that assumed depth; the co-reactant by itself, from the clean face, goes on depositing its own metal"}, "°C": [100, 150, 200, 250, 300, 350, 400], "Ni in a cycle": [0, 0, 0, 0, 0, 0.018, 0.048], "Al in a cycle": [0.064, 0, 0.6, 12, 110, 730, 3300], "Ni from the precursor alone, with no sink for its carbon": [-0.036, 0, 0, 0, 0, 0.0092, 0.023], "Ni from the precursor alone, if its residues can form solids, and its carbon graphite, with no barrier": [-0.036, 0, 0, 0, 0, 0.01, 0.024], "atoms from AlH(CH3)2 alone, in one dose after a long exposure of the clean face": [0.091, 3.8, 65, 790, 6200, 31000, 64000], "still_changing_in_the_last_cycle": "100 and 400 °C", "C left in broken ligands by its first dose": [0, 0, 0, 0.0096, 0.017, 0.031, 0.068], "at_200_°C_where_the_cycles_give_no_growth": {"left_on_each_nm2": {"Al*": 10, "O*": 6.1, "N*": 6.1, "Al(CH3)*": 5.7}, "most_limiting_step": "The face is still slowly filling with C and O, of which the doses remove less than they bring."}}, "rev-vdW-DF2, if every adsorbate crowds every other": {"50 to 75 °C": "no growth of NiAl, with solid AlN favoured", "100 to 200 °C": "no growth of NiAl, with solid AlN favoured; the co-reactant by itself, from the clean face, goes on depositing its own metal", "225 to 475 °C": "no growth of NiAl, with solid C favoured; the co-reactant by itself, from the clean face, goes on depositing its own metal", "500 to 550 °C": "no growth of NiAl, with solid Al2O3 favoured; the co-reactant by itself, from the clean face, goes on depositing its own metal", "575 to 600 °C": "the cycles deposit an excess of the co-reactant's metal, off the film's composition, with solid Al2O3 favoured; the co-reactant by itself, from the clean face, goes on depositing its own metal", "625 °C": "the cycles deposit an excess of the co-reactant's metal, off the film's composition, with solid Al2O3 favoured; a dose converts or removes nearly all of the main solid within reach, so the amounts may depend on that assumed depth; the co-reactant by itself, from the clean face, goes on depositing its own metal", "650 °C": "the cycles deposit an excess of the co-reactant's metal, off the film's composition, with solid C favoured; a dose converts or removes nearly all of the main solid within reach, so the amounts may depend on that assumed depth; the co-reactant by itself, from the clean face, goes on depositing its own metal"}}, "one_simulated_cycle": {"about": "Cycle 100 of rev-vdW-DF2's simulation at 400 °C, on each nm². Only the largest amounts are given.", "doses": [{"dose": "NiCp(NO)", "gases_given_off_less_taken_up": {"CH3(g)": 0.084, "NiCp(NO)(g)": -0.026, "AlCp(g)": 0.026, "CO(g)": 0.015}, "left_after_its_purge": {"Al*": 10, "N*": 7.9, "Al(CH3)*": 5.4, "O*": 4.1}, "change_in_solids": {"Al(s)": 0.054, "NiAl3(s)": 0.024}}, {"dose": "AlH(CH3)2", "gases_given_off_less_taken_up": {"AlH(CH3)2(g)": -44000, "Al(CH3)3(g)": 29000, "H2(g)": 22000, "CH3(g)": 1300, "CH4(g)": 2.5, "AlH2(CH3)(g)": 2.4, "[AlH(CH3)2]2(g)": -0.15}, "left_after_its_purge": {"Al*": 11, "N*": 7.9, "Al(CH3)*": 5.5, "O*": 4.1, "C*": 0.051}, "change_in_solids": {"Al(s)": 15000}}], "atoms_still_piling_up_in_each_cycle": {"N": 0.015}}, "simulated_window_up_to_400_°C": {"rev-vdW-DF2": "none", "r²SCAN+rVV10": "none", "optB88-vdW": "none", "RPBE": "none", "agreement": "No functional has one.", "rev-vdW-DF2, if every adsorbate crowds every other": "none"}}